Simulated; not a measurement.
{"formula": "HfCo3Si2", "space_group": "C2/m", "property": "relaxed structure and formation energy", "method": {"name": "r²SCAN", "program": "dft", "known_error": "On magnetic metals in our tests, it missed measured formation enthalpies by 0.08 eV per atom and volumes by 2% on average. Its competing phases and elements may have used any of our builds. Put on one zero, their energies agreed within 0.13 meV per atom in nine of ten, but about one magnetic run in fifty ended in another state."}, "notes": ["A learned potential took the relaxation's first steps, and DFT finished it. No distortion of lower symmetry was looked for, except any that an order of spins or orbitals brings, so the crystal may be unstable against one.", "The values with spin–orbit coupling rest on a further run, with no atom moved and the spins started along c. All the others leave it out.", "The hull is built from a list of measured and predicted phases of these elements, in the same method. Most of those were relaxed by a learned potential and then loosely by DFT, which in a few left the potential's cell as it was.", "In our tests the cohesive energies of 22 transition metals missed by 0.4 eV per atom on average, and a compound carries its elements' errors in proportion.", "The states at the Fermi level are averaged over about 0.1 eV.", "A label such as Hf1 counts that element's sites, in the structure's order.", "The formation energy is relative to hcp Hf, ferromagnetic fcc Co (lower in r²SCAN than its usual form) and diamond Si.", "Our list of phases has no other structure of this formula, so none was compared.", "r²SCAN puts the magnetic metals Cr, Fe and Co too low in energy beside many of their compounds, so one that has been made can seem unstable, most of all where that element is among its competing phases. In our tests, the formation energies of CoSb, Co₂P, Zr₂Co, HfCo₂, FeGe, FeSi and Cr₃Si lay about 0.1 to 0.2 eV per atom above measured ones, but those of Pt's alloys with Cr or Fe (CrPt₃, FePt, FePt₃ and Fe₃Pt) lay about as far below.", "r²SCAN can give a metal moments that are too large, or that the real one lacks, and can choose the wrong order."], "caution": "Some of these results are doubtful; see the notes after them.", "structure": {"cell": {"a": 14.757, "b": 3.639, "c": 8.904, "beta": 108.18}, "sites": [["Hf", "2a", 0, 0, 0], ["Hf", "4i", 0.1557, 0, 0.6921], ["Co", "2d", 0, 0.5, 0.5], ["Co", "4i", 0.0449, 0, 0.3329], ["Co", "4i", 0.2151, 0, 0.3938], ["Co", "4i", 0.3211, 0, 0.0303], ["Co", "4i", 0.3796, 0, 0.8046], ["Si", "4i", 0.2007, 0, 0.1358], ["Si", "4i", 0.3619, 0, 0.5483], ["Si", "4i", 0.4632, 0, 0.2228]], "relaxed_in": "r²SCAN", "before_relaxation": {"source": "a calculated one from the Alexandria database", "space_group": "C2/m", "cell": {"a": 14.84, "b": 3.647, "c": 8.983, "beta": 108.03}, "sites": [["Hf", "2a", 0, 0, 0], ["Hf", "4i", 0.1594, 0, 0.6968], ["Co", "2d", 0, 0.5, 0.5], ["Co", "4i", 0.0443, 0, 0.3355], ["Co", "4i", 0.2154, 0, 0.392], ["Co", "4i", 0.3214, 0, 0.0344], ["Co", "4i", 0.3806, 0, 0.803], ["Si", "4i", 0.1973, 0, 0.1312], ["Si", "4i", 0.3616, 0, 0.5474], ["Si", "4i", 0.4626, 0, 0.2216]]}}, "values": {"formation_energy_eV_per_atom": -0.567, "energy_above_hull_meV_per_atom": 39, "cohesive_energy_eV_per_atom": 5.55, "band_gap_eV": 0.0, "states_at_fermi_level_per_eV_per_atom": 0.41, "unenhanced_sommerfeld_coefficient_mJ_per_K2_per_mol_of_atoms": 0.96, "density_g_per_cm3": 9.02, "volume_Å3_per_atom": 12.62, "magnetic_order": "antiferromagnetic", "kind_of_order_is_decided_in_this_method": true, "net_moment_μB_per_formula_unit": 0.0, "formation_energy_with_spin_orbit_eV_per_atom": -0.567, "band_gap_with_spin_orbit_eV": 0.0, "states_at_fermi_level_with_spin_orbit_per_eV_per_atom": 0.41, "dimensions_of_bonding": 3, "is_polar": false, "nearest_neighbours_Å": {"Co–Si": 2.17, "Hf–Co": 2.75, "Hf–Si": 2.76}, "neighbours": {"Hf1": "10 Co (4 at 2.75, 2 at 2.83 and 4 at 3.29 Å), 6 Si (2 at 2.83 and 4 at 2.87 Å) and 2 Hf at 3.64 Å", "Hf2": "6 Si (2 at 2.76, 2 at 2.79 and 2 at 2.85 Å), 11 Co at 2.90 to 3.23 Å and 2 Hf at 3.64 Å", "Co1": "4 Si (2 at 2.21 and 2 at 2.36 Å), 4 Co at 2.57 Å and 4 Hf at 3.01 Å", "Co2": "4 Si (2 at 2.23 and 2 at 2.33 Å), 5 Co (1 at 2.40, 2 at 2.57 and 2 at 2.63 Å) and 3 Hf (1 at 2.83, 1 at 2.90 and 1 at 3.10 Å)", "Co3": "4 Si (1 at 2.17, 1 at 2.24 and 2 at 2.29 Å), 5 Co (1 at 2.40, 2 at 2.59 and 2 at 2.62 Å) and 3 Hf (2 at 2.90 and 1 at 3.05 Å) [distorted cuboctahedron]", "Co4": "4 Si (1 at 2.25, 1 at 2.26 and 2 at 2.30 Å), 3 Co (1 at 2.42 and 2 at 2.70 Å) and 5 Hf (2 at 3.00, 1 at 3.23 and 2 at 3.29 Å)", "Co5": "4 Si (1 at 2.22, 2 at 2.32 and 1 at 2.41 Å), 5 Co (1 at 2.42, 2 at 2.62 and 2 at 2.63 Å) and 3 Hf (2 at 2.75 and 1 at 3.14 Å)", "Si1": "6 Co at 2.24 to 2.32 Å and 3 Hf (1 at 2.83 and 2 at 2.85 Å)", "Si2": "7 Co at 2.17 to 2.33 Å, 1 Si at 2.74 Å and 2 Hf at 2.76 Å", "Si3": "5 Co at 2.23 to 2.41 Å, 1 Si at 2.74 Å and 4 Hf (2 at 2.79 and 2 at 2.87 Å)"}, "lowest_mixture_of_other_formulas": [{"formula": "Hf6Co16Si7", "space_group": "Fm-3m", "share_of_atoms": 0.483, "formation_energy_eV_per_atom": -0.605, "structure_is_from": "the Materials Project"}, {"formula": "Hf4Co7Si6", "space_group": "Im-3m", "share_of_atoms": 0.283, "formation_energy_eV_per_atom": -0.712, "structure_is_by_analogy": true}, {"formula": "CoSi", "space_group": "P2_13", "share_of_atoms": 0.233, "formation_energy_eV_per_atom": -0.479, "structure_is_from": "the Materials Project"}], "energy_above_that_mixture_meV_per_atom": 39}, "notes_on_the_results": {"notes": ["The relaxed crystal is itself among the listed phases, one from Alexandria.", "In its magnetic order, a distortion shifts atoms by up to 0.01 Å, which is averaged out in the structure that is given."]}, "run_times": {"relaxation_and_ground_state": ["The learned potential PET-OMat, first guess at the structure, which DFT may not use (18 atoms): 8 s on 4 vCPUs (AMD EPYC).", "r²SCAN single point, 14 runs: from 17 s (18 atoms, 144 k-points, light settings) to 4.4 min (36 atoms, 72 k-points, spin-polarised, light settings) on 4 vCPUs, summing to 31 min.", "r²SCAN single point, 4 runs (spin-polarised): from 3 s (18 atoms, 144 k-points, light settings) to 10 s (36 atoms, 240 k-points) on one H100 GPU, summing to 24 s.", "r²SCAN single point, 15 runs (spin-polarised): from 21 s (18 atoms, 144 k-points, light settings) to 1.7 min (36 atoms, 80 k-points, light settings) on 16 vCPUs, summing to 13 min.", "r²SCAN relaxation (18 atoms, 200 k-points, spin-polarised, 6 steps): 73 s on 16 vCPUs (Intel Xeon).", "r²SCAN relaxation (36 atoms, 100 k-points, spin-polarised, 7 steps): 14 s on one H100 GPU.", "r²SCAN single point (36 atoms, 72 k-points, spin-polarised, light settings): 12 min on 32 vCPUs (Intel Xeon).", "r²SCAN single point with band energies, 2 runs (36 atoms, 240 k-points, bands at 146 k-points, spin-polarised): 3.4 to 3.6 min each on 16 vCPUs (AMD EPYC).", "r²SCAN single point with density of states (36 atoms, 48 k-points, 384-point k-mesh for the density of states, spin-polarised): 3.8 min on 16 vCPUs (Intel Xeon).", "r²SCAN+SOC single point with density of states (36 atoms, 48 k-points, 384-point k-mesh for the density of states): 23 s on one H100 GPU.", "Together these used 15 vCPU-hours and 61 s of an H100."]}}